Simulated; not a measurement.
{"step": "(CH3)3CNH2* → CH3C(CH2)(CH3)NH2* + H*", "covered_by": "acac*, 3 in the cell, or 1.9 a nm²", "abbreviations": {"acac": "acetylacetonate, C5H7O2"}, "face": "Rh(111)", "about": "Part of a network of reactions for the thermal atomic layer deposition of Rh on itself. The slab was cut from the crystal at rev-vdW-DF2's lattice (a = 3.811 Å), and is 6.6 Å thick, with its lowest 50% of atoms held. In rev-vdW-DF2's tests of this slab with Cl, CO and an adatom, a finer k-mesh than the energies' moved an energy of adsorption by up to 0.01 eV (0.6%), a wider cell (where the site was the same) by 0.04 eV (2.1%), and more held layers by 0.06 eV (3.0%), where the percentages are of those energies' mean size. The clean slab has no moment in rev-vdW-DF2, but r²SCAN+rVV10 has a magnetic state that is 3 meV an atom lower, which isn't used.", "method": "Plane-wave PAW DFT in our DFT code. rev-vdW-DF2 made the structures and vibrations, from starts that learned potentials proposed, and r²SCAN+rVV10, optB88-vdW and RPBE are single points on those structures. optB88-vdW is close kin to rev-vdW-DF2, so their agreement shows little. RPBE has no dispersion, so it binds large fragments too weakly, to the slab and to each other. A star marks what is adsorbed. Energies are electronic, with no zero-point energy unless they say so. PET-MAD ran with D3 dispersion. The slab is Rh100, with its lowest 50 atoms held, in a cell of 1.57 nm² by 25 Å, with a dipole correction. Its k-mesh is 2×2 shifted for structures and 3×3 for energies, which are extrapolated from a Gaussian smearing of 0.2 eV. Each energy had a search for lower electronic states. rev-vdW-DF2's also tested for a magnet, and the other methods have spin only where it found one. In a bond or a structure the slab's atoms are marked (s) and the layer's (l), and z is from the slab's highest atom under the layer alone. Atoms count as bonded within 1.22 times the sum of their covalent radii plus 0.1 Å, and hollows of different stacking aren't told apart. Wavenumbers are with the slab held still, so by the reduced mass the stretch of a bond to one of its atoms is too low, by up to about half where that atom is much the lighter. The layer is held still too, so the stretch of a heavy atom's bond to one of its light atoms can be several times too low. The layer's copies are spectators, and whatever the equation names is added to them. Every structure has that same count, which stay whole on the slab but are arranged anew, and its energy is taken against the layer alone, as its own search arranged it, which needn't be the lowest way. What is added can squeeze the spectators into the rest of a small cell, which can cost more than on a wide face at this coverage. Only a metal atom that is added, bare or in a complex, may bond to spectators, and not if one of its ligands is their like. Any other bond to one counts as another species, and so as another step. Whether such a layer would form, or last at a process's temperature, isn't tested here. Each reactant and product is at its lowest found, in a cell of its own with the whole layer.", "the_layer_alone_in_rev-vdW-DF2": {"copies_by_their_bonds": {"C to 1 Rh (×3); O to 1 Rh; O to 2 Rh": 3}}, "search": "The learned potential PET-MAD began 18 scans and 40 guesses with the bonds half made, tried tops in 64 further arrangements of the spectators, and refined the lowest. DFT tried 3 of its lowest paths, and a lower one may exist. Moves between sites, of the spectators too, are taken to be faster than the step.", "known_errors": ["Against 15 barriers of small molecules on Ru, Rh, Ir and NiAl, derived from measurements (three are those of functionals that match molecular beams, one of them RPBE), the mean absolute error was 0.41 eV (46% of the mean size) in rev-vdW-DF2, 0.50 (55%) in r²SCAN+rVV10, 0.35 (39%) in optB88-vdW and 0.16 (18%) in RPBE. On average rev-vdW-DF2 put the 7 from the gas 0.56 eV (77%) too low, the 5 splittings on the surface 0.29 eV (31%) too low and the 3 recombinations 0.28 eV (22%) too high. In rev-vdW-DF2, 29 differences between them of over 0.2 eV (0.87 on average) were 58% off, and 86% had the right sign. So rev-vdW-DF2 missed our pass mark (0.2 eV and 25%, with differences under 50% off and 85% right in sign). RPBE met it. Trends between faces are barely tested. No measured case had a halogen, a precursor or a large ligand, or was on Mo or a silicide.", "That check is of clean faces. Among spectators only two values were checked, water's binding among O on Ru and CO's barrier to burning among O on Rh (with 0.44 of a layer, against the measured 0.5), and the mean absolute error was 0.18 eV (20% of the mean size) in rev-vdW-DF2, 0.33 (37%) in r²SCAN+rVV10, 0.18 (21%) in optB88-vdW and 0.27 (30%) in RPBE. These are too few for a pass.", "A lower arrangement may exist. A fragment that is no step's reactant has seldom had such a start.", "Of 161 random states and tops on covered faces, a search twice as long from another seed found one lower by over 0.1 eV for 29 (18%), by 1.12 eV at most, and only a higher one for 25. It found one for 1 of the 2 that had none.", "In 14 random cases with no spin in the narrower cells, VASP's r²SCAN+rVV10 gave the saddles' heights over their two ends within 0.008 eV of this program's on average (1.0% of their mean size), and 0.04 eV at worst."], "outcome": "The top is a saddle that was converged on DFT's forces, with a negative curvature along its mode. DFT relaxations from its two sides gave the structures before and after it. Those could stop at 0.05 eV/Å, so either may be a shelf and no true minimum.", "top_above_the_reactants_eV": {"covered": {"rev-vdW-DF2": 0.65, "r²SCAN+rVV10": 0.62, "optB88-vdW": 0.77, "RPBE": 0.95, "range": "0.33 eV, 44% of their mean size (0.15 eV without RPBE)"}, "clean": {"rev-vdW-DF2": 0.64, "r²SCAN+rVV10": 0.6, "optB88-vdW": 0.75, "RPBE": 0.92}}, "top_above_the_free_molecule_eV": {"covered": {"rev-vdW-DF2": -0.74, "r²SCAN+rVV10": -0.97, "optB88-vdW": -0.71, "RPBE": 1.09, "range": "2.06 eV, 235% of their mean size (0.26 eV without RPBE)", "signs": "differ, but only by RPBE's"}, "clean": {"rev-vdW-DF2": -0.8, "r²SCAN+rVV10": -1.06, "optB88-vdW": -0.75, "RPBE": 0.6}}, "rise_of_the_top_from_the_clean_face_eV": {"rev-vdW-DF2": 0.06, "r²SCAN+rVV10": 0.1, "optB88-vdW": 0.05, "RPBE": 0.49, "range": "0.44 eV, 251% of their mean size (0.05 eV without RPBE)", "signs": "agree"}, "rates": {"about": "By transition-state theory, at kT/h over the highest in free energy of the top and the two sides, with no tunnelling, diffusion or count of equivalent paths. Where two fragments meet, a constant is per site, and is to be multiplied by both coverages. The adsorbate's atoms vibrate harmonically on a rigid slab, with imaginary modes and those under 50 cm⁻¹ raised to that, which understates the entropy of what is loosely bound. They leave out the layer's own vibrations and the entropy of its arrangements. The products apart have no energy here, so no rise to them is counted.", "°C": [200, 300, 400], "forward": {"rev-vdW-DF2_zero_point_change_to_the_top_eV": -0.15, "rev-vdW-DF2_prefactor_over_the_top_at_300_°C_per_s": "2.0e+12", "log10_rate_constant_per_s": {"rev-vdW-DF2": [6.9, 7.9, 8.6], "r²SCAN+rVV10": [7.3, 8.2, 8.9], "optB88-vdW": [5.6, 6.8, 7.7], "RPBE": [3.7, 5.3, 6.4], "range": [3.6, 2.9, 2.5], "range_without_RPBE": [1.7, 1.4, 1.2]}}, "from_the_gas": {"about": "Of an ideal gas that is trapped at every collision, and then either leaves or takes this step, on 15 sites a nm². It assumes a free way to where the path begins, which may be a ready hole in the layer, so the real chance may be orders of magnitude lower.", "collisions_per_site_and_s_at_10_Pa": [9400.0, 8600.0, 7900.0], "log10_chance_per_collision_if_the_way_in_is_free": {"rev-vdW-DF2": [0.0, 0.0, 0.0], "r²SCAN+rVV10": [0.0, 0.0, 0.0], "optB88-vdW": [0.0, 0.0, -0.1], "RPBE": [-16.0, -14.0, -12.6], "range": [16.0, 14.0, 12.6], "range_without_RPBE": [0.0, 0.0, 0.1]}}}, "in_rev-vdW-DF2": {"apart": {"(CH3)3CNH2*": "N to 1 Rh", "H*": "H to 3 Rh"}, "along_the_path": {"before": {"eV_against_the_top_on_the_structures_mesh": -0.66, "parting_C10–H11_Å": 1.11, "bonded": "N to 1 Rh"}, "top": {"eV_against_the_top_on_the_structures_mesh": 0.0, "parting_C10–H11_Å": 1.56, "bonded": "C to 1 Rh; H to 1 Rh; N to 1 Rh"}, "after": {"eV_against_the_top_on_the_structures_mesh": -0.46, "parting_C10–H11_Å": 2.45, "bonded": "C to 1 Rh; H to 3 Rh; N to 1 Rh"}}, "at_the_top": {"bonds_to_the_slab_Å": {"C10–Rh(s)": [2.22], "H11–Rh(s)": [1.63], "N14–Rh(s)": [2.14]}, "own_bonds_Å": {"C1–C5": 1.53, "C5–C6": 1.54, "C5–C10": 1.53, "C5–N14": 1.51}, "bader_charge_e": 0.2, "bader_charges_e": {"C1": 0.01, "C5": 0.32, "C6": 0.01, "C10": -0.14, "N14": -0.94}, "work_function_eV": {"the_layer_alone": 4.37, "with_it": 4.06}, "wavenumbers_cm-1": "939i 79 90 107 134 197 226 237 272 342 354 397 419 521 573 614 736 753 879 893 925 974 1024 1060 1081 1119 1169 1210 1296 1342 1362 1387 1390 1421 1438 1446 1569 1833 2823 2931 2936 2963 2990 3004 3013 3019 3275 3344", "to_the_nearest_spectators_Å": ["H15–O(l) 2.27", "H12–O(l) 2.42", "H13–O(l) 2.53"], "structure_Å": "C1 0.00 0.00 3.03; H2 -0.70 0.65 3.58; H3 -0.48 -0.24 2.06; H4 0.11 -0.94 3.59; C5 1.36 0.68 2.85; C6 1.91 1.08 4.23; H7 1.21 1.77 4.74; H8 2.03 0.19 4.87; H9 2.89 1.57 4.14; C10 2.39 -0.22 2.17; H11 1.55 -1.11 1.20; H12 2.55 -1.15 2.75; H13 3.37 0.27 2.13; N14 1.16 1.93 2.04; H15 1.93 2.59 2.22; H16 0.30 2.42 2.36; Rh(s) 2.40 -0.48 -0.04; Rh(s) 1.05 1.84 -0.09; O(l) 2.76 4.68 1.88; O(l) 3.52 -3.20 1.93; O(l) 5.79 -0.45 1.88"}}, "notes": ["Some of the clean face's values are from a cell of another width.", "In RPBE the reactant lies above the free molecule at this structure, so barriers and rates from that state mean little there."], "doubts": ["The barrier to getting through the layer from the gas has no estimate here, and may be what limits this step."], "run_times": ["a search for a fragment's layers with the learned potential PET-MAD (226 atoms): 5,466 s on 16 vCPUs (AMD EPYC).", "anneals by molecular dynamics, and relaxations with a learned potential, and not DFT (142 atoms): 129 s on one shared H100.", "relaxations with a learned potential, and not DFT (142 atoms): 2 s on one shared H100.", "rev-vdW-DF2 relaxation of a slab in our DFT code, 4 runs (142 atoms): 173 to 250 s each on 16 vCPUs (AMD EPYC).", "a run of our DFT code that needed more memory (142 atoms): 953 s on 16 vCPUs (AMD EPYC).", "rev-vdW-DF2 single point on a slab in our DFT code, with a search for lower electronic states (142 atoms): 484 s on 32 vCPUs (AMD EPYC).", "a search for a fragment's poses with the learned potential PET-MAD (116 atoms): 995 s on 16 vCPUs (Intel Xeon).", "a search for a step's saddles with the learned potential PET-MAD, 2 runs (116 to 158 atoms): 1,296 to 2,089 s each on 16 vCPUs (AMD EPYC, Intel Xeon).", "a search for a fragment's poses among spectators with the learned potential PET-MAD (158 atoms): 1,068 s on 16 vCPUs (AMD EPYC).", "rev-vdW-DF2 search for a saddle and its ends in our DFT code, with the learned potential PET-MAD choosing the steps (158 atoms): 2,042 s on 16 vCPUs (AMD EPYC).", "rev-vdW-DF2 single point on a slab in our DFT code, with a search for lower electronic states, 3 runs (142 to 158 atoms): 87 to 1,726 s each on 16 vCPUs (AMD EPYC, Intel Xeon).", "r²SCAN+rVV10 single point on a slab in our DFT code, with a search for lower electronic states, 2 runs (142 to 158 atoms): 516 to 817 s each on 16 vCPUs (AMD EPYC, Intel Xeon).", "optB88-vdW single point on a slab in our DFT code, with a search for lower electronic states, 2 runs (142 to 158 atoms): 153 to 417 s each on 16 vCPUs (AMD EPYC, Intel Xeon).", "RPBE single point on a slab in our DFT code, with a search for lower electronic states, 2 runs (142 to 158 atoms): 143 to 326 s each on 16 vCPUs (AMD EPYC, Intel Xeon).", "rev-vdW-DF2 force constants of an adsorbate by finite differences in our DFT code, 3 runs (158 atoms): 1,044 to 1,788 s each on 16 vCPUs (AMD EPYC, Intel Xeon)."]}